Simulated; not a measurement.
{"formula": "PdBiSb", "space_group": "P2_1/m", "property": "plasma frequency and Fermi velocity", "method": {"name": "r²SCAN+rVV10", "program": "The DFT code and BoltzTraP2 26.3.1", "known_error": "In our tests on 28 metals, its plasma frequencies missed the measured ones by 13% in the median and were mostly too high, most of all in the magnets Fe and FeSn, at 1.7 and 2.6 times the measured."}, "notes": ["BoltzTraP2 interpolated the bands from 2814 irreducible k-points. The sums over the Fermi surface are at 300 K, without spin–orbit coupling. The plasma frequency is Drude's, unscreened. All electrons are taken to have one mean free path λ, which isn't calculated. Correlations that make electrons heavier are left out."], "caution": "The crystal's structure or ground state is in some doubt; see the notes after the results.", "structure": {"cell": {"a": 5.097, "b": 4.327, "c": 7.086, "beta": 106.63}, "sites": [["Pd", "2e", 0.1759, 0.25, 0.299], ["Bi", "2e", 0.7442, 0.25, 0.9423], ["Sb", "2e", 0.7395, 0.25, 0.4573]], "relaxed_in": "r²SCAN+rVV10", "starting_structure": "a calculated one from the Alexandria database"}, "values": {"plasma_frequency_eV": 5.03, "rms_fermi_velocity_1e5_m_per_s": 7.52, "resistivity_times_mean_free_path_1e-16_ohm_m2": 15.6, "lowest_plasma_frequency_eV": 4.5, "highest_plasma_frequency_eV": 5.38, "resistivity_times_mean_free_path_along_best_axis_1e-16_ohm_m2": 13.6, "resistivity_times_mean_free_path_along_worst_axis_1e-16_ohm_m2": 19.4}, "ground_state": {"method": "r²SCAN+rVV10", "program": "dft", "energy_above_hull_meV_per_atom": 47, "magnetic_order": "none"}, "notes_on_the_results": {"notes": ["The plasma frequency is 5.38 eV at 5° from the normal to the bc plane, 5.16 along b and 4.50 at 5° from c, with a root mean square of 5.03. On their own k-mesh, these sums have 0.43 states per eV and atom at the Fermi level.", "The resistivity times λ is 13.6 × 10⁻¹⁶ Ω m² at 6° from a, 14.9 along b and 19.4 at 6° from the normal to the ab plane, with a harmonic mean of 15.6.", "The remaining notes are on the crystal's structure and ground state.", "Another structure of this formula, one built by analogy with a form of PtBiSb, in space group P2_13, lies 30 meV per atom below the crystal."]}, "run_times": {"this_property": ["r²SCAN+rVV10 single point with band energies, 8 runs (6 atoms, 288 k-points): from 10 s (bands at 384 k-points) to 33 s (bands at 1,407 k-points) on 16 vCPUs (Intel Xeon), summing to 2.6 min.", "BoltzTraP2, band interpolation and Boltzmann transport, 4 runs (6 atoms): from 9 s (4 bands, 144 irreducible k-points) to 40 s (5 bands, 2,814 irreducible k-points) on 4 vCPUs (AMD EPYC), summing to 70 s.", "Together these used 47 vCPU-minutes."]}}